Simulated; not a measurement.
{"fragment": "AlH(Me-amd)", "formula": "AlC4H10N2", "abbreviations": {"Me-amd": "N,N'-dimethylacetamidinate, C4H9N2"}, "face": "Ni(111)", "about": "Part of a network of reactions for the thermal atomic layer deposition of Ni on itself. The slab was cut from the crystal at rev-vdW-DF2's lattice (a = 3.497 Å), and is 6.1 Å thick, with its lowest 50% of atoms held. It's a magnet in rev-vdW-DF2, with up to 0.7 μB on an atom, and the learned potentials that proposed its structures take no spin. In rev-vdW-DF2's tests of this slab with Cl, CO and an adatom, a finer k-mesh than the energies' moved an energy of adsorption by up to 0.01 eV (0.8%), a wider cell (where the site was the same) by 0.007 eV (0.4%), and more held layers by 0.01 eV (0.6%), where the percentages are of those energies' mean size. r²SCAN+rVV10 makes the clean slab a stronger magnet than rev-vdW-DF2 does (0.81 μB an atom against 0.65), and can stand apart on it: counted from CH₄ and H₂, it puts a C atom 0.48 eV higher, against at most 0.13 on the pure metals without spin.", "method": "Plane-wave PAW DFT. rev-vdW-DF2 made the structures and vibrations, from starts that learned potentials proposed, and r²SCAN+rVV10, optB88-vdW and RPBE are single points on those structures. optB88-vdW is close kin to rev-vdW-DF2, so their agreement shows little, and RPBE has no dispersion, so it binds large fragments too weakly. A star marks what is adsorbed. Each fragment is alone in its cell on a clean face, where a film that grows is crowded and rough. Energies are electronic, with no zero-point energy unless they say so. The slab is Ni64, with its lowest 32 atoms held, in a cell of 0.85 nm² by 25 Å, with a dipole correction. Its k-mesh is 2×2 shifted for structures and 3×3 shifted for energies, which are extrapolated from a Gaussian smearing of 0.2 eV. Each energy had a search for lower electronic states. rev-vdW-DF2's also tested for a magnet, and the other methods have spin only where it found one. Free molecules and solids were relaxed in rev-vdW-DF2 too, in cells and meshes of their own, and each method has one cutoff for them and the slab. Atoms count as bonded within 1.22 times the sum of their covalent radii plus 0.1 Å, and hollows of different stacking aren't told apart. Wavenumbers are with the slab held still, so by the reduced mass the stretch of a bond to one of its atoms is too low, by up to about half where that atom is much the lighter.", "search": "The learned potential PET-MAD relaxed 112 starts, which were made by docking it at random sites. It then tried 96 changes to the lowest. Another learned potential relaxed 144 more starts. DFT relaxed 6 of the proposed structures.", "known_errors": ["Against 9 binding energies of H, O and small molecules on Ru, Rh and Ir, derived from measurements, the mean absolute error was 0.33 eV (29% of the mean size) in rev-vdW-DF2, 0.49 (43%) in r²SCAN+rVV10, 0.33 (29%) in optB88-vdW and 0.29 (25%) in RPBE. In rev-vdW-DF2, all of them were too strong. RPBE's error is mostly that of NH₃ and two alkanes, which it binds too weakly or not at all. In rev-vdW-DF2, 7 differences between them of over 0.2 eV (0.61 on average) were 25% off, and 100% had the right sign. So rev-vdW-DF2 missed our pass mark (0.2 eV and 25%, with differences under 50% off and 85% right in sign). Trends between faces are barely tested. No measured case had a halogen, a precursor or a large ligand, or was on Mo or a compound.", "In all 26 whole reactions that were checked against tabulated enthalpies (of metal halides, carbonyls and RuO₄), all four methods put the way from the gaseous precursor to the film too far uphill, by a mean 1.6 to 1.9 eV a molecule (47% to 57% of the mean size). Their spread doesn't show this error, and how it's shared among the steps is unknown.", "A random 75 early fragments were searched again, about three times as hard and from another seed. In rev-vdW-DF2 that found a state over 0.1 eV lower (3% of a mean formation energy) in 6 of them, by at most 0.8 eV. The larger ones among them had had about 50 to 65 starts on PET-MAD, where later ones have 112."], "first_starts_that_became_something_else_on_PET-MAD": {"Al(Me-amd)* + H*": 67, "Al(HMe-amd)*": 1}, "in_rev-vdW-DF2": {"bonded": "Al to 3 Ni; N to 1 Ni (×2); C to 1 Ni", "bonds_to_the_slab_Å": {"Al1–Ni(s)": [2.34, 2.63, 2.64], "N6–Ni(s)": [1.97], "C7–Ni(s)": [2.03], "N12–Ni(s)": [1.97]}, "own_bonds_Å": {"Al1–N6": 1.97, "C2–N6": 1.46, "Al1–C7": 2.51, "N6–C7": 1.45, "C7–C8": 1.51, "Al1–N12": 1.97, "C7–N12": 1.45, "N12–C13": 1.46, "Al1–H17": 1.59}, "bader_charge_e": 0.39, "bader_charges_e": {"Al1": 2.17, "C2": 0.32, "N6": -1.22, "C7": 0.52, "C8": 0.02, "N12": -1.22, "C13": 0.32}, "work_function_eV": {"clean": 5.33, "with_it": 4.17}, "d_band_centre_of_the_bonded_atoms_when_clean_eV": -1.46, "moment_of_the_cell_μB": {"clean": 41.45, "with_it": 39.91}, "largest_move_of_a_slab_atom_Å": 0.18, "wavenumbers_cm-1": "71 94 99 170 182 188 251 252 262 274 283 297 309 329 383 396 472 487 535 542 613 711 832 989 1019 1080 1083 1088 1123 1149 1176 1218 1342 1387 1393 1407 1411 1421 1423 1429 1440 1838 2859 2863 2886 2930 2932 2992 2993 3007 3042", "poses_and_their_eV_above_it_on_the_structures_mesh": [["Al to 3 Ni; N to 1 Ni (×2); C to 1 Ni", 0.0], ["Al to 3 Ni; N to 1 Ni (×2)", 0.12], ["Al to 3 Ni; N to 1 Ni (×2)", 0.14], ["Al to 3 Ni; N to 2 Ni; C to 1 Ni; N to 1 Ni", 0.18]]}, "doubts": ["Some of these results are doubtful; see the notes after them."], "notes_on_the_results": {"doubts": ["In DFT 2 of its 6 starts didn't stay whole, and the lowest of those became Al(Me-amd)* + H*, so this minimum may be a high and short-lived one, whose energy is no guide to how strongly the face binds it."]}, "run_times": ["a search for a fragment's poses with the learned potential PET-MAD (81 atoms): 1,432 s on 16 vCPUs (Intel Xeon).", "relaxations with a learned potential, and not DFT (81 atoms): 22 s on one shared H100.", "rev-vdW-DF2 relaxation of a slab, 7 runs (64 to 81 atoms): 78 to 903 s each on 16 vCPUs (AMD EPYC, Intel Xeon).", "rev-vdW-DF2 single point on a slab, with a search for lower electronic states, 3 runs (64 to 81 atoms): 123 to 237 s each on 16 vCPUs (AMD EPYC).", "r²SCAN+rVV10 single point on a slab, with a search for lower electronic states, 2 runs (64 to 81 atoms): 619 to 859 s each on 16 vCPUs (AMD EPYC).", "optB88-vdW single point on a slab, with a search for lower electronic states, 2 runs (64 to 81 atoms): 220 to 463 s each on 16 vCPUs (AMD EPYC, Intel Xeon).", "RPBE single point on a slab, with a search for lower electronic states, 2 runs (64 to 81 atoms): 159 to 187 s each on 16 vCPUs (AMD EPYC, Intel Xeon).", "rev-vdW-DF2 force constants of an adsorbate by finite differences in the DFT code, 3 runs (81 atoms): 845 to 2,023 s each on 16 vCPUs (AMD EPYC, Intel Xeon)."]}